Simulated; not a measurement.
{"formula": "Pt7Zn", "space_group": "Fm-3m", "property": "plasma frequency and Fermi velocity", "method": {"name": "r²SCAN", "program": "The DFT code and BoltzTraP2 26.3.1", "known_error": "In our tests on 28 metals, its plasma frequencies missed the measured ones by 13% in the median and were mostly too high, most of all in the magnets Fe and FeSn, at 1.7 and 2.6 times the measured."}, "notes": ["BoltzTraP2 interpolated the bands from 14696 irreducible k-points. The sums over the Fermi surface are at 300 K, without spin–orbit coupling. The plasma frequency is Drude's, unscreened. All electrons are taken to have one mean free path λ, which isn't calculated. Correlations that make electrons heavier are left out."], "values": {"plasma_frequency_eV": 7.26, "rms_fermi_velocity_1e5_m_per_s": 4.98, "resistivity_times_mean_free_path_1e-16_ohm_m2": 5.17}, "structure": {"cell": {"a": 7.836}, "sites": [["Pt", "4a", 0, 0, 0], ["Pt", "24d", 0, 0.25, 0.25], ["Zn", "4b", 0.5, 0.5, 0.5]], "relaxed_in": "r²SCAN", "starting_structure": "a calculated one from the Open Quantum Materials Database"}, "ground_state": {"method": "r²SCAN", "program": "dft", "energy_above_hull_meV_per_atom": 0, "magnetic_order": "none"}, "notes_on_the_results": {"notes": ["On their own k-mesh, these sums have 1.22 states per eV and atom at the Fermi level."]}, "run_times": {"this_property": ["r²SCAN single point with band energies, 3 runs (8 atoms, 7×7×7 k-mesh): from 10 s (bands at 35 k-points) to 18 s (bands at 165 k-points) on 4 vCPUs (AMD EPYC), summing to 40 s.", "r²SCAN single point with band energies, 32 runs (8 atoms, 7×7×7 k-mesh): from 10 s (bands at 413 k-points) to 27 s (bands at 1,130 k-points) on 16 vCPUs, summing to 8.4 min.", "BoltzTraP2, band interpolation and Boltzmann transport, 6 runs (8 atoms, 12 bands): from 9 s (35 irreducible k-points) to 2.0 min (2,600 irreducible k-points) on 4 vCPUs (AMD EPYC), summing to 3.5 min.", "BoltzTraP2, band interpolation and Boltzmann transport, 2 runs (8 atoms, 12 bands): 10 min (7,140 irreducible k-points) and 44 min (14,696 irreducible k-points) on 32 vCPUs (AMD EPYC).", "Together these used 31 vCPU-hours."]}}